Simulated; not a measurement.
{"formula": "BaAu2In2", "space_group": "C2/m", "property": "orbital make-up of the electronic states", "method": {"name": "r²SCAN, with Löwdin's projections of the states", "program": "our DFT code", "known_error": "In our tests on 61 crystals, our DFT code and VASP agreed within 0.05 eV on a centre and 1 point on a share nine times in ten, but another choice of orbitals often changes a share by 10 to 60% of itself, and typically moves a centre by 0.1 eV, or by 0.3 for an early metal's d and 0.7 for a metal's p."}, "notes": ["Our DFT code projects the states on free atoms' orbitals, made orthogonal by Löwdin's method, and our own script averages over energy, so counts and shares are approximate.", "A shell's centre is the mean energy of the middle 80% of its filled states, over all its element's atoms, and its marks are the means around their 10% and 90% points. Its count includes its share of the bonds, so a formally empty shell has one too.", "Energies are from the Fermi level, and states are counted down to −12 eV, or −17 for Ba 5p, In 5s and In 5p. A shell may have gaps between its marks, so its centre is a mean and needn't be a level. Weight in a distant band can pull a mark far out, and the centre too.", "Densities of states are of both spins, and are converged to about 5%, except beside narrow peaks and in dips. Those at the Fermi level are averaged over about 0.1 eV, so beside a steep edge they take in its tail.", "The rest of the states lies in shells that aren't named, such as most elements' outer s, or in no orbital, as between the atoms. Most metals' empty p shells aren't projected on, so their neighbours' counts and shares take in part of that weight.", "The empty d shell of Ba is projected on for the shares, and not for the counts.", "The d shell of Ba is wide enough to take in part of the neighbours' states, so its weight at the Fermi level can be too high.", "These states are calculated without spin–orbit coupling, which would split Au 5d, Ba 5p and In 5p."], "structure": {"cell": {"a": 7.283, "b": 7.088, "c": 6.217, "beta": 122.77}, "sites": [["Ba", "2a", 0, 0, 0], ["Au", "4h", 0, 0.2067, 0.5], ["In", "4i", 0.3924, 0, 0.7155]], "relaxed_in": "r²SCAN", "starting_structure": "a calculated one from the Alexandria database"}, "values": {"filled_shells": {"Ba 5p": {"electrons_per_atom": 6.0, "centre_eV": -13.99, "lower_mark_eV": -14.1, "upper_mark_eV": -13.7}, "Au 5d": {"electrons_per_atom": 9.7, "centre_eV": -4.69, "lower_mark_eV": -5.7, "upper_mark_eV": -3.8}, "In 5s": {"electrons_per_atom": 1.4, "centre_eV": -5.5, "lower_mark_eV": -7.9, "upper_mark_eV": -1.2}, "In 5p": {"electrons_per_atom": 2.4, "centre_eV": -2.71, "lower_mark_eV": -6.6, "upper_mark_eV": -0.3}}, "states_at_the_fermi_level_per_eV_per_atom": 0.51, "mean_states_per_eV_per_atom_in_ranges_from_the_fermi_level": {"−1.5 to 0 eV": 0.42, "−0.3 to 0 eV": 0.52, "0 to 0.3 eV": 0.49, "0 to 1.5 eV": 0.45}, "shares_at_the_fermi_level_percent": {"In 5p": 51, "Ba 5d": 25, "Au 5d": 6, "In 5s": 6, "the rest": 12}, "states_at_the_fermi_level_per_eV_per_atom_of_its_element": {"Ba 5d": 0.63, "Au 5d": 0.083, "In 5s": 0.074, "In 5p": 0.65}}, "ground_state": {"method": "r²SCAN", "program": "our DFT code", "energy_above_hull_meV_per_atom": 39, "magnetic_order": "none"}, "notes_on_the_results": {"notes": ["Within 1.5 eV of the Fermi level the density of states, per eV and atom and averaged over about 0.1 eV, is highest (0.58) at +0.35 eV. It stays above half of that from −1.43 to +1.23 eV. Within 1.5 eV of the Fermi level it is lowest (0.22) at the upper end of that range.", "The remaining notes are on the crystal's structure and ground state.", "The crystal lies 39 meV per atom above another structure of this formula, a measured one (COD 4308151) in space group Pnma."]}, "run_times": {"this_property": ["Our DFT code, r²SCAN single point with density of states, 2 runs (5 atoms, 448 k-points, 2,548-point k-mesh for the density of states): 35 to 37 s each on 16 vCPUs (Intel Xeon).", "Of these, the runs added for the analysis of the shells (methods run: r²SCAN) used 9.3 vCPU-minutes.", "Of these, the runs added for the analysis of the Fermi level (methods run: r²SCAN) used 9.9 vCPU-minutes.", "A calculation may also rest on runs that weren't added for it."]}}